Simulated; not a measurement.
{"formula": "MoN", "space_group": "P6_3mc", "property": "surface energy and work function", "of": {"face": "(1 0 -1 1)", "terminations": ["N, with N at 0.12 Å and 4 Mo at 0.45 Å beneath it as cut", "2 N, with 4 Mo at 0.39 Å beneath it as cut"]}, "method": {"name": "r²SCAN on a slab", "program": "dft", "known_error": "In our r²SCAN tests, work functions were 0.2 eV too low on average and up to 0.7 (37 faces of 16 crystals), and five elements' mean surface energies within 21% of measurement; compounds' are untested."}, "notes": ["The surface stress is rough: in our test on one face of a metal, it went from 0.8 to 1.9 N/m with the mesh and the thickness.", "The cut breaks 27.8 Mo–Mo (2.82 to 3.11 Å) and 27.8 Mo–N (2.13 to 2.22 Å) bonds per nm², for the two new faces together.", "The slab's two sides differ, so its energy and stress are their means, and any pair of numbers is in the order of the terminations.", "The slab is bare and stoichiometric. A learned potential (PET-OMat) chose its cut and starting positions, from which r²SCAN relaxed it, with its middle held. A reconstruction may have been missed, and no other thickness was tried."], "values": {"mean_surface_energy_J_per_m2": 2.33, "work_function_eV": [3.77, 3.78], "mean_tensile_surface_stress_averaged_over_directions_N_per_m": 3.6, "outer_atoms_move_out_from_slab_middle_A": [{"N": -0.07}, {"N": -0.04}]}, "measured": ["Measured on MoN (phase not stated): work function 5.33 eV (capacitor top electrode material)."], "structure": {"cell": {"a": 5.737, "c": 5.638}, "sites": [["Mo", "2a", 0, 0, 0], ["Mo", "6c", 0.4858, 0.5142, 0.0066], ["N", "2b", "1/3", "2/3", 0.7313], ["N", "6c", 0.1665, 0.8335, 0.263]], "relaxed_in": "r²SCAN", "starting_structure": "a measured one from the Crystallography Open Database", "slab": {"atoms": 48, "thickness_A": 11.2, "surface_cell": {"a": 5.74, "b": 8.04, "gamma": 69.1}}}, "ground_state": {"method": "r²SCAN", "program": "dft", "energy_above_hull_meV_per_atom": 33, "magnetic_order": "none"}, "run_times": {"this_property": ["The learned potential PET-OMat, first guess at the structure, which DFT may not use (16 atoms): 7 s on 4 vCPUs (Intel Xeon).", "The learned potential PET-OMat, screening and relaxations of candidate slabs, 3 runs (at most 112 atoms): from 81 s (1 face) to 5.2 min (12 faces) on 16 vCPUs, summing to 8.8 min.", "r²SCAN relaxation in a fixed cell, 4 runs (cell with vacuum): from 35 s (32 atoms, 49 k-points, 8 steps) to 3.7 min (64 atoms, 28 k-points, 12 steps) on 16 vCPUs (AMD EPYC), summing to 7.2 min.", "r²SCAN single point, 8 runs: from 12 s (16 atoms, 1,200 k-points) to 2.1 min (64 atoms, 60 k-points, cell with vacuum) on 16 vCPUs (AMD EPYC), summing to 8.8 min.", "Together these used 6.6 vCPU-hours.", "These runs were for 4 cuts of its faces together."]}}